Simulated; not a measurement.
{"formula": "FePd", "space_group": "P4/nmm", "property": "magnetic moments under pressure", "method": {"name": "r²SCAN, from cells of slightly less and more volume with the shape and atoms relaxed, at 0 K", "program": "dft", "known_error": "In our tests of r²SCAN on three strongly magnetic metals, the net moment's fall with pressure was within 12% of the measured one in two of them, but three times too small in YFe₂, and in 29 crystals whose d ln m/d ln V was 1 or more, another meta-GGA found no magnetic order in half, and typically differed by a factor of two in the rest."}, "notes": ["The remaining notes are on the crystal's structure and ground state.", "r²SCAN puts the magnetic metals Cr, Fe and Co too low in energy beside many of their compounds, so one that has been made can seem unstable, most of all where that element is among its competing phases.", "r²SCAN can give a metal moments that are too large, or that the real one lacks, and can choose the wrong order."], "caution": "The crystal's structure or ground state is in some doubt; see the notes after the results.", "values": {"log_moment_slope_with_log_volume": 0.36, "hydrostatic_bulk_modulus_GPa": 170}, "structure": {"origin_choice": 2, "cell": {"a": 2.861, "c": 6.707}, "sites": [["Fe", "2c", 0.25, 0.25, 0.1132], ["Pd", "2c", 0.25, 0.25, 0.6493]], "relaxed_in": "r²SCAN", "starting_structure": "a calculated one from the Alexandria database"}, "ground_state": {"method": "r²SCAN", "program": "dft", "energy_above_hull_meV_per_atom": 8, "magnetic_order": "ferromagnetic"}, "notes_on_the_results": {"notes": ["With 2% less and more volume (steps of 0.02 in ln V), and the shape and atoms relaxed, in the same magnetic order, the pressure changes by +3.58 and −3.23 GPa, which is a bulk modulus of 170 GPa. Each 1% of volume changes a by 0.33% and c by 0.33%.", "The integral of the spin density's size, which is 1.84 μB per atom, changes by −0.74% when squeezed and by +0.70% when stretched, so d ln m/d ln V is 0.36. The net moment changes by −0.020 and +0.018 μB per formula unit.", "The remaining notes are on the crystal's structure and ground state.", "The crystal's relaxation moved far from the starting structure.", "The crystal's relaxation began in space group Pmmn with 4 atoms in the primitive cell, and ended within 0.03 Å of the higher symmetry of space group P4/nmm."]}, "run_times": {"this_property": ["r²SCAN relaxation in a fixed cell, 5 runs (4 atoms, 3,888 k-points, spin-polarised): from 11 s (1 step) to 21 s (3 steps) on 16 vCPUs (AMD EPYC), summing to 77 s."]}}